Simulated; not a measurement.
{"formula": "V3OI7", "space_group": "P3m1", "property": "magnetic ground state among collinear orders", "method": {"name": "r²SCAN+U+rVV10 (U = 1 eV on V)", "program": "dft", "known_error": "On oxides and halides with a U in our tests, it told rightly whether a magnet has a net moment or is an antiferromagnet in 158 of 184, missed measured ordered moments by 0.3 μB on average, and gave an order to 10 of 11 that really have none. Its competing phases and elements may have used any of our builds. Put on one zero, their energies agreed within 0.13 meV per atom in nine of ten, but about one magnetic run in fifty ended in another state."}, "notes": ["The moments are spins alone, and a site's is that within a sphere whose radius is about 0.4 of its atom's shortest bond.", "A label such as I1 counts that element's sites, in the structure's order.", "The values with spin–orbit coupling rest on a further run, with no atom moved and the spins started along c. All the others leave it out.", "The ground state's two gaps alone don't show whether spin–orbit coupling has inverted the bands.", "In our tests on five chlorides and bromides, the gap in r²SCAN with a U was up to 1.5 eV too narrow.", "With spin–orbit coupling a gap in r²SCAN+U+rVV10 is usually too narrow, unless the bands are inverted, so it needn't be nearer the real one than the gap without."], "caution": "Some of these results are doubtful; see the notes after them.", "values": {"magnetic_order": "ferromagnetic", "kind_of_order_is_decided_in_this_method": false, "net_moment_μB_per_formula_unit": 6.0, "magnetisation_T": 0.21, "site_moments_μB": {"V": 1.64, "O": -0.09, "I1": -0.07, "I2": -0.07, "I3": -0.06}, "with_spin_orbit": {"sizes_of_spin_moments_μB": {"V": 1.66}, "net_spin_moment_μB_per_formula_unit": 6.04}, "without_it_on_the_same_k_points": {"sizes_of_spin_moments_μB": {"V": 1.64}, "net_spin_moment_μB_per_formula_unit": 6.0}, "list_of_orders": [{"order": "parallel spins", "energy_meV_per_magnetic_atom": 0}, {"order": "spins opposed in none of the V–V pairs at 3.30 Å, none at 4.32 Å and all at 6.77 Å", "energy_meV_per_magnetic_atom": 0.6}, {"order": "spins opposed in none of the V–V pairs at 3.30 Å, 2/3 at 4.32 Å and none at 6.77 Å", "energy_meV_per_magnetic_atom": 10.1}, {"order": "spins opposed in none of the V–V pairs at 3.30 Å, 2/3 at 4.32 Å and all at 6.77 Å", "energy_meV_per_magnetic_atom": 10.1}]}, "structure": {"cell": {"a": 7.617, "c": 6.772}, "sites": [["V", "3d", 0.1444, 0.8556, 0], ["O", "1a", 0, 0, 0.076], ["I", "1b", "1/3", "2/3", 0.7747], ["I", "3d", 0.4996, 0.5004, 0.232], ["I", "3d", 0.8315, 0.1685, 0.7368]], "relaxed_in": "r²SCAN+U+rVV10 (U = 1 eV on V)", "starting_structure": "a calculated one from the Alexandria database"}, "ground_state": {"method": "r²SCAN+U+rVV10", "program": "dft", "energy_above_hull_meV_per_atom": 123}, "notes_on_the_results": {"notes": ["By their coarse meshes of k-points, the list's energies can be several meV off.", "The magnetic order is undecided, since the lowest states are too close to rank with confidence. One of them has opposed spins and no net moment, and the values are for another.", "This is the lowest state found from 15 collinear starts. The list's distances and energies, per V, are from rougher runs with fewer k-points, on the structure relaxed from parallel spins. With the full k-points, and relaxed only where that promised a gain, the best other state lies 0.6 meV per V higher. The list leaves out further states, from +11.6 up.", "The electrons with a U may settle in several states, and this is the lowest that a search found in this cell."]}}